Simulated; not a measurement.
{"material": "amorphous Si₄₅Y₂₆Mg₂₀Ti₉ oxide", "family": "silicate, aluminate and oxynitride glasses", "design": {"Al": 0, "Mg": 20, "Sr": 0, "La": 0, "Y": 26, "Sc": 0, "Ta": 0, "Ti": 9, "nitrogen": 0}, "nominal_atomic_percent": {"Si": 16.85, "Y": 9.74, "Mg": 7.49, "Ti": 3.37, "O": 62.55}, "method": "A learned potential (a NEP fitted to r²SCAN) cooled 16 melts of about 400 atoms from 3746 K at 7 K/ps in LAMMPS. Anions were kept from pairing in the melts, and any percentage of N in the name is of the anions. The densities and neighbours are the potential's, at 300 K, over the 16 that stayed amorphous. The mean coordination counts the anions around a cation, which lie within 2.7 Å of Mg, 2.1 Å of Si, 2.55 Å of Ti and 3 Å of Y. The neighbours are counted in the same way. The rest are means over small cells, which the potential quenched faster. r²SCAN in the DFT code relaxed the atoms without spin, in a cell whose volume the potential had set, and HSE06 was run on the result. A gap lies between a cell's highest filled and lowest empty levels at Γ, so tail and defect states count. The formation energy is from the elements' crystals and O₂ and N₂ molecules, with no correction. The quench is many orders of magnitude faster than any real melt's, and the glass has no hydrogen or pores, so a deposited film may be denser or lighter. This composition may crystallise or unmix when it is really melted.", "check_against_measurements": {"summary": "This method's density was compared with 56 measurements on bulk silicate, aluminate and oxynitride glasses, of which 23 were new after the potential's last refit. It was 4% low on average and 11% low at worst, in the only glass with Ta, and a change between two glasses was off by 3.7% (root mean square). Only one glass had Ti, and every one with nitrogen also had Mg, Sr, Sc, Y or La. The number density is the same quantity over the known mean mass, so it has the same errors. No deposited film was compared, and nor was any gap, formation energy or coordination number.", "properties": {"density": {"bar": "met", "least_change_taken_as_resolved": "8%"}, "number density": {"bar": "met", "least_change_taken_as_resolved": "8%"}}}, "density_g_per_cm3": {"mean": 3.399, "standard_error": 0.012}, "atoms_per_nm3": {"mean": 76.285, "standard_error": 0.245}, "mean_coordination": {"mean": 4.988, "standard_error": 0.012}, "formation_energy_ev_per_atom": {"mean": -3.177, "standard_error": 0.003}, "r2scan_gap_ev": {"mean": 3.467, "standard_error": 0.197}, "hse06_gap_ev": {"mean": 4.773, "standard_error": 0.2}, "each_glass_density_g_per_cm3": [3.346, 3.365, 3.402, 3.445, 3.452, 3.426, 3.393, 3.456, 3.365, 3.263, 3.411, 3.362, 3.416, 3.417, 3.43, 3.434], "neighbours": {"Mg": {"O": {"number": 4.948, "distance_angstrom": 2.092}}, "Si": {"O": {"number": 4.006, "distance_angstrom": 1.636}}, "Ti": {"O": {"number": 5.083, "distance_angstrom": 1.942}}, "Y": {"O": {"number": 6.686, "distance_angstrom": 2.372}}}, "small_cells": {"asked": 6, "relaxed": 6, "with_hse06": 6, "whose_relaxation_ended_early": 0, "with_crystalline_order": 0}, "run_times": ["a learned potential's quench at 7 K/ps in LAMMPS, 4 melts to a run, 4 runs (398 to 403 atoms): 3,920 to 4,478 s each on 4 vCPUs (AMD EPYC).", "a learned potential's quench of 6 small cells in LAMMPS (80 atoms): 271 s on 4 vCPUs (AMD EPYC).", "r²SCAN relaxation, 6 runs (80 to 83 atoms): 29 to 85 s each on 16 vCPUs (AMD EPYC, Intel Xeon).", "r²SCAN single point, 6 runs (80 to 83 atoms): 6 to 9 s each on 16 vCPUs (AMD EPYC, Intel Xeon).", "HSE06 single point, 6 runs (80 to 83 atoms): 14 to 29 s each on 16 vCPUs (AMD EPYC, Intel Xeon)."]}